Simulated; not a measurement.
{"formula": "Cs2Ga2O(BO3)2", "space_group": "P2_1/c", "property": "band gap under pressure", "method": {"name": "r²SCAN, from cells of slightly less and more volume with the shape and atoms relaxed, at 0 K", "program": "dft", "known_error": "In our tests of r²SCAN on nine mostly stiff crystals without moments, the gap's dE/d ln V was on average 1.0 eV from the measured one and its dE/dP 7 meV per GPa, though a soft crystal's error per GPa can be many times that."}, "notes": ["The remaining notes are on the crystal's structure and ground state.", "The gap in r²SCAN is typically 20 to 30% too narrow, by our tests."], "structure": {"cell": {"a": 8.83, "b": 8.082, "c": 12.222, "beta": 103.58}, "sites": [["Cs", "4e", 0.0348, 0.1218, 0.1312], ["Cs", "4e", 0.4269, 0.6183, 0.846], ["Ga", "4e", 0.1864, 0.5605, 0.1308], ["Ga", "4e", 0.339, 0.1099, 0.8885], ["B", "4e", 0.1466, 0.1122, 0.4234], ["B", "4e", 0.332, 0.6475, 0.5641], ["O", "4e", 0.0204, 0.013, 0.3783], ["O", "4e", 0.1835, 0.2348, 0.3567], ["O", "4e", 0.203, 0.7223, 0.5876], ["O", "4e", 0.2412, 0.0833, 0.5283], ["O", "4e", 0.3112, 0.0068, 0.0164], ["O", "4e", 0.3114, 0.532, 0.2703], ["O", "4e", 0.4749, 0.7242, 0.5925]], "relaxed_in": "r²SCAN", "starting_structure": "a measured one from the Crystallography Open Database"}, "values": {"gap_slope_with_pressure_meV_per_GPa": 125, "gap_slope_with_log_volume_eV": -4.31, "least_direct_gap_slope_with_log_volume_eV": -4.31, "hydrostatic_bulk_modulus_GPa": 34.5}, "ground_state": {"method": "r²SCAN", "program": "dft", "energy_above_hull_meV_per_atom": 0, "band_gap_eV": 4.61, "magnetic_order": "none"}, "notes_on_the_results": {"notes": ["With 2% less and more volume (steps of 0.02 in ln V), and the shape and atoms relaxed, the pressure changes by +0.72 and −0.66 GPa, which is a bulk modulus of 34.5 GPa. Each 1% of volume changes a by 0.50%, b by 0.13% and c by 0.43%, and the angles too.", "The r²SCAN gap changes by +87 meV when squeezed and by −85 meV when stretched, so dE/d ln V is −4.31 eV and dE/dP is 125.2 meV per GPa.", "The gap stays direct, so the least direct gap has nearly the same slope."]}, "run_times": {"this_property": ["r²SCAN relaxation in a fixed cell, 9 runs (52 atoms, 48 k-points): from 21 s (3 steps) to 2.0 min (6 steps) on 16 vCPUs, summing to 10 min.", "r²SCAN single point with band energies, 3 runs (52 atoms, 12 k-points, bands at 22 k-points): 14 to 30 s each on 16 vCPUs, summing to 64 s.", "Together these used 3.0 vCPU-hours."]}}